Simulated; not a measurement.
{"formula": "Sc2Mg2Ir4B", "space_group": "I4/mmm", "property": "optical response and colour of a metal", "method": {"name": "r²SCAN", "program": "dft", "known_error": "In our tests on 21 metals, its reflectance near 633 nm missed the measured one by 4 percentage points in the median, but by 19 to 28 in copper, TiN and AuAl₂, and in an earlier test by 38 in VN."}, "notes": ["The spectrum is that of independent particles, without local fields or spin–orbit coupling. The free electrons' damping isn't calculated, but taken as 0.1 eV. The transitions between bands are smeared by 0.1 eV, and their lifetimes, which would smooth peaks and dips, are left out.", "A reflectance is a flat surface's at normal incidence, and the colour is that of its mirror reflection in daylight. They and ε are means over polarisations. The film is free-standing and has that mean ε, and the sunlight is AM1.5G. The sphere is far smaller than the wavelength, and a value for a range is a mean over photon energy. The dip is the lowest clear local minimum from 390 to 750 nm, and its place is only rough.", "The lowest plasmon is taken as the first energy at which ε₁ rises through zero with an ε₂ under 2, or under 5 if that zero is sharp. The strongest peak of energy loss can lie far higher. Over 8 eV ε₁ often grazes zero, so the plasmon can be many eV wide, and another zero could have counted. Its energy hasn't been tested against measurement."], "structure": {"cell": {"a": 6.021, "c": 7.531}, "sites": [["Sc", "4d", 0, 0.5, 0.25], ["Mg", "4e", 0, 0, 0.3], ["Ir", "8h", 0.2414, 0.2414, 0], ["B", "2a", 0, 0, 0]], "relaxed_in": "r²SCAN", "starting_structure": "a calculated one from the Alexandria database"}, "values": {"unscreened_plasma_energy_of_free_electrons_eV": 3.63, "least_unscreened_plasma_energy_over_polarisations_eV": 2.28, "polarisation_of_plasmon_and_onset": "along c", "lowest_plasmon_eV": 15.07, "interband_onset_eV": null, "reflectance_percent": {"450 nm": 46, "550 nm": 53, "633 nm": 60, "650 nm": 59}, "permittivity_at_633_nm": {"ε1": 1.8, "ε2": 22}, "dip_in_reflectance": {"wavelength_nm": 470, "reflectance_percent": 45}, "interband_ε2": {"0.5 eV": 18, "0.75 eV": 19, "1 eV": 32, "1.25 eV": 39, "1.5 eV": 28, "2 eV": 21, "3 eV": 18, "5 eV": 10}, "colour_CIELAB": {"L*": 78, "a*": 4, "b*": 8, "C*": 9}, "sunlight_absorbed_by_an_opaque_piece_percent": 44, "daylight_through_a_10_nm_film_percent": 26, "width_of_hyperbolic_range_eV": 0.05, "absorption_of_a_small_sphere_in_water_um2_per_um3": {"400 to 700 nm": 15, "700 to 1350 nm": 3.4}, "mean_interband_ε2_from_800_to_2500_nm": 28}, "ground_state": {"method": "r²SCAN", "program": "dft", "energy_above_hull_meV_per_atom": 76, "magnetic_order": "none"}, "notes_on_the_results": {"notes": ["The free electrons' plasma energy is 3.63 eV (2.3 across c and 5.4 along c). The plasmon is given for light polarised along c, where the crystal conducts best. That polarisation's ε₁ first rises through zero at 0.82 eV, but with an ε₂ of 35 that is too damped to count as a plasmon. The lowest zero that is sharp, or has little loss, is the plasmon at 15.07 eV.", "Up to 8 eV, the mean ε₂ of the transitions between bands has local peaks of 38 at 1.2 eV, 19 at 2.9 eV and 13 at 4.4 eV. For light polarised along c, the ε₂ of the transitions between bands is already over 1 at 0.3 eV, the lowest energy that is looked at, so no onset is given. A clear window, in which it stays under 1 just above the plasmon, is looked for only where the plasmon lies under 5 eV.", "At 633 nm, by axis, ε is 8.7 + 27i across c and −12 + 13i along c. Depending on the polarisation, it reflects 55% across c and 69% along c, a contrast of 15 points by the unrounded values.", "Between 0.5 and 5 eV, a small sphere of it in water absorbs with its most prominent peak at 3.80 eV, where its cross-section for each volume is 35 μm² per μm³ and ε is −1.3 + 10i for the polarisation that absorbs most. By 5 eV that cross-section has risen further, to 52. The sphere's plasmon needs ε₁ near −3.5 and a small ε₂.", "From 0.60 eV to 0.65 eV the crystal is hyperbolic: ε₁ is negative for one polarisation and positive for another, and in both larger in size than ε₂. The loss matters least at 0.63 eV, where ε is 20 + 18i across c and −34 + 28i along c. Its lower end is set by the positive ε₁, and just beyond it ε is 17 + 18i across c. Its upper end is set by the negative ε₁, and just beyond it ε is −26 + 28i along c."]}, "run_times": {"this_property": ["r²SCAN single point with independent-particle optics (9 atoms, 432 k-points, 130 bands, k·p interpolation between the k-points): 66 s on 4 vCPUs (AMD EPYC)."]}}